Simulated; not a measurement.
{"formula": "Hf4Fe3Pd", "space_group": "Pmmm", "property": "relaxed structure and formation energy", "method": {"name": "r²SCAN", "program": "our DFT code", "known_error": "On magnetic metals in our tests, it missed measured formation enthalpies by 0.08 eV per atom and volumes by 2% on average. Its competing phases and elements may have used any of our builds. Put on one zero, their energies agreed within 0.13 meV per atom in nine of ten, but about one magnetic run in fifty ended in another state."}, "notes": ["A learned potential took the relaxation's first steps, and DFT finished it. No distortion of lower symmetry was looked for, except any that an order of spins or orbitals brings, so the crystal may be unstable against one.", "The values with spin–orbit coupling rest on a further run, with no atom moved and the spins started along c. All the others leave it out. In our tests on six compounds, our DFT code and VASP differed by 0.01 eV per atom on average in the coupling's effect on the formation energy.", "The hull is built from a list of measured and predicted phases of these elements, in the same method. Most of those were relaxed by a learned potential and then loosely by DFT, which in a few left the potential's cell as it was.", "In our tests the cohesive energies of 22 transition metals missed by 0.4 eV per atom on average, and a compound carries its elements' errors in proportion.", "The states at the Fermi level are averaged over about 0.1 eV.", "A label such as Hf1 counts that element's sites, in the structure's order.", "The formation energy is relative to hcp Hf, ferromagnetic bcc Fe and fcc Pd (ferromagnetic in r²SCAN, unlike the real metal; the moments lower that metal by about 10 meV per Pd atom).", "Our list of phases has no other structure of this formula, so none was compared.", "r²SCAN puts the magnetic metals Cr, Fe and Co too low in energy beside many of their compounds, so one that has been made can seem unstable, most of all where that element is among its competing phases. In our tests, the formation energies of CoSb, Co₂P, Zr₂Co, HfCo₂, FeGe, FeSi and Cr₃Si lay about 0.1 to 0.2 eV per atom above measured ones, but those of Pt's alloys with Cr or Fe (CrPt₃, FePt, FePt₃ and Fe₃Pt) lay about as far below.", "r²SCAN can give a metal moments that are too large, or that the real one lacks, and can choose the wrong order."], "values": {"formation_energy_eV_per_atom": -0.249, "energy_above_hull_meV_per_atom": 88, "cohesive_energy_eV_per_atom": 5.69, "band_gap_eV": 0.0, "states_at_fermi_level_per_eV_per_atom": 0.54, "unenhanced_sommerfeld_coefficient_mJ_per_K2_per_mol_of_atoms": 1.26, "density_g_per_cm3": 12.53, "volume_Å3_per_atom": 16.36, "magnetic_order": "ferromagnetic", "kind_of_order_is_decided_in_this_method": true, "net_moment_μB_per_formula_unit": 1.92, "formation_energy_with_spin_orbit_eV_per_atom": -0.26, "band_gap_with_spin_orbit_eV": 0.0, "states_at_fermi_level_with_spin_orbit_per_eV_per_atom": 0.54, "dimensions_of_bonding": 3, "is_polar": false, "nearest_neighbours_Å": {"Hf–Fe": 2.66, "Hf–Pd": 2.78}, "neighbours": {"Hf1": "8 Fe (4 at 2.77 and 4 at 2.78 Å) and 6 Hf (4 at 3.11 and 2 at 3.20 Å)", "Hf2": "4 Fe at 2.74 Å, 4 Pd at 2.78 Å and 6 Hf (2 at 3.20 and 4 at 3.28 Å)", "Hf3": "6 Fe (2 at 2.66 and 4 at 2.79 Å), 2 Pd at 2.86 Å and 6 Hf (2 at 3.11, 2 at 3.20 and 2 at 3.28 Å)", "Fe1": "8 Hf (4 at 2.66 and 4 at 2.78 Å) and 6 Fe (2 at 3.20 and 4 at 3.21 Å)", "Fe2": "8 Hf (2 at 2.74, 2 at 2.77 and 4 at 2.79 Å), 2 Pd at 3.18 Å and 4 Fe (2 at 3.20 and 2 at 3.21 Å)", "Pd": "8 Hf (4 at 2.78 and 4 at 2.86 Å), 4 Fe at 3.18 Å and 2 Pd at 3.20 Å"}, "lowest_mixture_of_other_formulas": [{"formula": "HfFe2", "space_group": "Fd-3m", "share_of_atoms": 0.562, "formation_energy_eV_per_atom": -0.256, "structure_is_from": "the Materials Project"}, {"formula": "Hf2Pd", "space_group": "I4/mmm", "share_of_atoms": 0.375, "formation_energy_eV_per_atom": -0.514, "structure_is_from": "the Materials Project"}, {"formula": "Hf", "share_of_atoms": 0.062}], "energy_above_that_mixture_meV_per_atom": 88}, "structure": {"cell": {"a": 3.201, "b": 4.558, "c": 8.972}, "sites": [["Hf", "1a", 0, 0, 0], ["Hf", "1c", 0, 0, 0.5], ["Hf", "2r", 0, 0.5, 0.2365], ["Fe", "1f", 0.5, 0.5, 0], ["Fe", "2s", 0.5, 0, 0.2524], ["Pd", "1h", 0.5, 0.5, 0.5]], "relaxed_in": "r²SCAN", "before_relaxation": {"source": "a calculated one from the Alexandria database", "space_group": "Pmmm", "cell": {"a": 3.191, "b": 4.55, "c": 8.962}, "sites": [["Hf", "1a", 0, 0, 0], ["Hf", "1c", 0, 0, 0.5], ["Hf", "2r", 0, 0.5, 0.2366], ["Fe", "1f", 0.5, 0.5, 0], ["Fe", "2s", 0.5, 0, 0.2493], ["Pd", "1h", 0.5, 0.5, 0.5]]}}, "run_times": {"relaxation_and_ground_state": ["The learned potential PET-OMat, first guess at the structure, which DFT may not use (8 atoms): 8 s on 4 vCPUs (AMD EPYC).", "Our DFT code, r²SCAN single point, 4 runs (8 atoms, spin-polarised): from 50 s (72 k-points) to 83 s (324 k-points, light settings) on 4 vCPUs (AMD EPYC), summing to 4.4 min.", "Our DFT code, r²SCAN relaxation, 10 runs (spin-polarised): from 16 s (8 atoms, 288 k-points, 5 steps) to 4.5 min (32 atoms, 200 k-points, 4 steps) on 16 vCPUs (AMD EPYC), summing to 14 min.", "Our DFT code, r²SCAN single point, 10 runs (8 atoms, light settings): from 15 s (324 k-points) to 40 s (360 k-points, spin-polarised) on 4 vCPUs (AMD EPYC), summing to 4.9 min.", "Our DFT code, r²SCAN single point, 22 runs (spin-polarised): from 18 s (16 atoms, 196 k-points, light settings) to 3.3 min (32 atoms, 200 k-points) on 16 vCPUs (AMD EPYC), summing to 15 min.", "Our DFT code, r²SCAN single point with band energies (8 atoms, 800 k-points, bands at 296 k-points, spin-polarised): 35 s on 16 vCPUs (AMD EPYC).", "Our DFT code, r²SCAN single point with density of states (8 atoms, 180 k-points, 1,440-point k-mesh for the density of states, spin-polarised): 21 s on 16 vCPUs (AMD EPYC).", "Our DFT code, r²SCAN+SOC single point with density of states (8 atoms, 180 k-points, 1,440-point k-mesh for the density of states): 49 s on 16 vCPUs (AMD EPYC).", "Together these used 8.7 vCPU-hours."]}}